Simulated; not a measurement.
{"title": "Selective deposition: the packing of a layer of BuNH₂ [butylamine] on amorphous SiO₂ with 4.1 OH per nm²", "series": [{"series": "Selective deposition: a layer of BuNH₂ [butylamine] on each surface", "what_changes": "the surface"}, {"series": "Selective deposition: a layer of each inhibitor on amorphous SiO₂ with 4.1 OH per nm²", "what_changes": "the inhibitor"}], "layer": "a layer of C₄H₁₀N from BuNH₂, held by N–Si bonds, in place of some of the face's OH", "equation": "BuNH₂ + OH* → C₄H₁₀N* + H₂O", "notation": "A star marks what is bound to the surface.", "method": {"slab": "The slab was cut from a glass that the learned potential PET-MAD-S 1.6 quenched from the melt, and that r²SCAN+rVV10 relaxed to zero stress. Its lower part is held, and the cut bonds there are capped with H or OH. That potential chose which silanols to condense, and annealed the top, and r²SCAN+rVV10 then chose among several forms. For this record DFT relaxed all but the 34 held atoms of the slab's 101 (Si₂₉H₁₂O₆₀), in a periodic cell of 12.05 by 12.04 Å at 91° (1.45 nm²) that is 30 Å high.", "dft": "Plane-wave PAW DFT, with a cutoff of 540 eV (around which the plane waves fade out), the Γ point alone, Gaussian smearing of 0.01 eV and a dipole correction. Each gas is one molecule in a box, at the same cutoff. Structures were converged on r²SCAN+rVV10's own forces, nearly always to 0.04 eV/Å, and to 0.1 unless a doubt says otherwise, by our optimiser, in which a learned potential only chooses the next point. Each energy is then a single point with a search for lower electronic states, magnetic ones included. The values in HSE06-D3(BJ), optB88-vdW, rev-vdW-DF2 and ωB97M-V are such single points on r²SCAN+rVV10's structures, and not those methods' own minima or saddles.", "form": "Its form is the product of a first reaction on the clean face: condensation of its N–H with the face's O–H group. Our rule on r²SCAN+rVV10's rates picked it as the likeliest to last, of the forms that were calculated.", "search": "Molecules were added one at a time, from 477 starts in all, which the potential PET-MAD (PET-MAD-S 1.6, learned from r²SCAN without spin), with D3(BJ) added, relaxed and ranked. In that search each took the lowest site that was left, and the earlier ones kept theirs, though DFT may have preferred other sites at each coverage. The best were also annealed from 450 K with a second learned potential. At each listed coverage DFT took a few steps from the best few of each search, and relaxed the lowest. A lower packing may exist."}, "known_errors": ["This method's transition states missed our check against measurements: r²SCAN+rVV10 put 18 of 19, mostly of small molecules on silicon and metals, lower against the gas than experiments do, and was off by 0.38 eV on average (76% of their mean size, or 3.7 decades in a rate at 250 °C), and rev-vdW-DF2 by 0.30 eV (59%). A second check judged r²SCAN+rVV10's mean errors by pass marks that we fixed beforehand. Its measurements are mostly of small molecules, and its desorptions mostly of weakly bound ones, near 200 K. The 55 free-energy barriers to desorption from metals were 22% off, mostly too high, which passes, but is no better than guessing one value for all (rev-vdW-DF2 was 30% off, mostly too low, and misses). Without Au and Ag r²SCAN+rVV10's error is 32%, which would miss. The 31 on bare oxides and graphite were 18% off, which passes (rev-vdW-DF2 was 29% off, and misses). The 20 prefactors of desorption were 1.5 decades off, mostly too high, which only just passes, but is no better than guessing one value for all. The 16 free-energy barriers to a first reaction on metals were 26% off, mostly too low, which misses (rev-vdW-DF2 was 26% off, mostly too low, and misses). The 14 free-energy barriers to a layer's decomposition on metals were 51% off, mostly too high, which misses, and is no better than guessing one value for all (rev-vdW-DF2 was 50% off, and misses). The worst was four times too high, in a perfect layer that left its fragments no free site, and 3 more layers gave no value. The 10 chances that a precursor reacts at a collision were 4.2 decades off, too high in 8, which misses, and is no better than guessing one value for all (rev-vdW-DF2 was 4.0 decades off, too high in 8, and misses). About half of those references are our estimates from the dose that saturates a face, whereas the calculation is for its best site. The 12 chances that H₂ or CH₄ reacts at a collision with a metal were 1.6 decades off, too high in 12, which passes (rev-vdW-DF2 was 1.0 decades off, too high in 10, and passes). The 43 full layers' densities were 27% off, which misses. On metals the outcome was right for 42 of 43 molecules that react on heating, and 18 of 27 that leave whole, which misses. Another 5 of its slowest cases hadn't ended. No rate was checked for a precursor of Mo, Ru or Hf, on a native oxide, or for any precursor on a layer.", "Of 30 random early layers that were searched again, twice as hard and from another seed, 28 (nine on conductors) were compared in r²SCAN+rVV10, as the other two had since been given another form. The full layer's count changed in 10 (36%), by one molecule in seven and by two in three, so its density is rough. At the same coverage the mean energy of adding moved by 0.05 eV on average (4% of its mean size), either way. The first molecule's moved by over 0.1 eV in five, and by 0.69 eV (32%) at most.", "This is one patch of 1.5 nm² of one glass, whose sites differ from each other and from other patches'. It has strained small rings, and hollows about 5 Å deep.", "Every molecule takes one form, that of the first on the clean face, and counts only if it lies about as close to the face as that. Later reactions, such as further bonds to the face or cross-links, are left out, as are the barriers to adding each molecule. The cell holds a whole number of molecules, so the density comes in steps of 0.69 per nm². A real layer has disorder and gaps that so small a cell can't show.", "Energies are electronic ones, extrapolated to no smearing, with no zero-point, thermal or entropy terms and no spin–orbit coupling. They hold for this slab and coverage, and the slab's size wasn't varied for this case.", "These are calculated steps on ideal slabs, and no forecast of whether or where a film grows, even where the methods agree. A rule that we built on such steps called 22 of 50 published cases of selective deposition rightly (44%), where always saying “no selectivity” gets 25.", "The SiO₂ slab isn't in its lowest form. The values here count from the slab as it was prepared, unless they say otherwise."], "coverages": {"about": "An energy of adding is the equation's, for each molecule that was added since the row before, and is negative where that is favourable. Heights are those of each molecule's top atom above the clean face's four highest heavy atoms. The hidden share and the widest opening (a circle's diameter) are of the molecules' van der Waals spheres, seen from straight above. The spacing is the mean distance to the nearest molecule's foot. Charges are Bader's, for each molecule's largest fragment. All but the energies are r²SCAN+rVV10's.", "in_order": [{"molecules": 0, "per_nm2": 0.0, "protons_on_the_face": {"O–H": 6}, "dipole_e_Å": -0.49, "levels_from_the_vacuum_eV": {"highest_filled": -8.16, "lowest_empty": -1.93}}, {"molecules": 1, "per_nm2": 0.7, "energy_of_adding_eV": {"r²SCAN+rVV10": 0.05, "rev-vdW-DF2": -0.01, "optB88-vdW": -0.17, "HSE06-D3(BJ)": -0.09, "ωB97M-V": -0.04}, "bonds_to_the_face": {"N–Si": {"for_each_molecule": 1.0, "mean_Å": 1.68}}, "heights_Å": [1.1], "spacing_Å": 12.0, "hidden_share": 0.22, "widest_opening_Å": 9.0, "charge_e": -0.77, "protons_on_the_face": {"O–H": 5}, "dipole_e_Å": -0.43, "levels_from_the_vacuum_eV": {"highest_filled": -6.42, "lowest_empty": -1.83}}, {"molecules": 2, "per_nm2": 1.4, "bonds_to_the_face": {"N–Si": {"for_each_molecule": 1.0, "mean_Å": 1.7}}, "hydrogen_bonds": {"the face's O–H to its N": {"for_each_molecule": 0.5, "mean_Å": 1.92}}, "heights_Å": [1.1, 3.7], "spacing_Å": 4.6, "hidden_share": 0.4, "widest_opening_Å": 5.6, "charge_e": -0.75, "protons_on_the_face": {"O–H": 4}, "dipole_e_Å": -0.27, "levels_from_the_vacuum_eV": {"highest_filled": -6.28, "lowest_empty": -1.6}}, {"molecules": 3, "per_nm2": 2.1, "bonds_to_the_face": {"N–Si": {"for_each_molecule": 1.0, "mean_Å": 1.71}}, "hydrogen_bonds": {"the face's O–H to its N": {"for_each_molecule": 0.7, "mean_Å": 1.9}}, "heights_Å": [1.2, 3.6, 5.3], "spacing_Å": 4.4, "hidden_share": 0.55, "widest_opening_Å": 5.7, "charge_e": -0.75, "protons_on_the_face": {"O–H": 3}, "dipole_e_Å": -0.04, "levels_from_the_vacuum_eV": {"highest_filled": -6.01, "lowest_empty": -1.29}}, {"molecules": 4, "per_nm2": 2.8, "bonds_to_the_face": {"N–Si": {"for_each_molecule": 1.0, "mean_Å": 1.7}}, "hydrogen_bonds": {"the face's O–H to its N": {"for_each_molecule": 0.2, "mean_Å": 1.8}}, "heights_Å": [1.3, 3.0, 3.5, 5.3], "spacing_Å": 3.8, "hidden_share": 0.76, "widest_opening_Å": 2.5, "charge_e": -0.76, "protons_on_the_face": {"O–H": 2}, "dipole_e_Å": 0.03, "levels_from_the_vacuum_eV": {"highest_filled": -5.66, "lowest_empty": -1.21}}, {"molecules": 5, "per_nm2": 3.4, "is": "the full layer", "bonds_to_the_face": {"N–Si": {"for_each_molecule": 1.0, "mean_Å": 1.7}}, "hydrogen_bonds": {"the face's O–H to its N": {"for_each_molecule": 0.2, "mean_Å": 1.83}, "its N–H to the face's O": {"for_each_molecule": 0.2, "mean_Å": 1.93}}, "heights_Å": [1.3, 3.0, 3.7, 4.9, 5.5], "spacing_Å": 3.9, "hidden_share": 0.85, "widest_opening_Å": 2.6, "charge_e": -0.77, "protons_on_the_face": {"O–H": 1}, "dipole_e_Å": 0.23, "levels_from_the_vacuum_eV": {"highest_filled": -5.47, "lowest_empty": -0.97}}, {"molecules": 6, "per_nm2": 4.1, "is": "one more than the full layer", "bonds_to_the_face": {"N–Si": {"for_each_molecule": 1.0, "mean_Å": 1.69}}, "heights_Å": [1.4, 3.1, 3.7, 4.5, 5.1, 5.6], "spacing_Å": 3.1, "hidden_share": 0.9, "widest_opening_Å": 1.7, "charge_e": -0.78, "dipole_e_Å": 0.2, "levels_from_the_vacuum_eV": {"highest_filled": -5.19, "lowest_empty": -0.98}}]}, "full_layer": {"criterion": "By our own criterion the layer is full once further molecules would each gain over 0.6 eV less than the first, on average. That includes 0.1 eV, as its first molecule lies deeper than in the separate calculation on the clean face. The rest is the least limit that we use.", "molecules": 5, "per_nm2": 3.4, "count_by_each_method_among_the_listed_coverages": {"r²SCAN+rVV10": 5, "rev-vdW-DF2": 5, "optB88-vdW": 5, "HSE06-D3(BJ)": 5, "ωB97M-V": 5}}, "values": [{"quantity": "the energy of adding the first molecule", "eV": {"r²SCAN+rVV10": 0.05, "rev-vdW-DF2": -0.01, "optB88-vdW": -0.17, "HSE06-D3(BJ)": -0.09, "ωB97M-V": -0.04}, "agreement": "The slab's 5 methods with dispersion disagree on the sign, and span 0.22 eV, or 440% of r²SCAN+rVV10's value."}, {"quantity": "the mean energy of adding a molecule, up to the full layer", "eV": {"r²SCAN+rVV10": 0.21, "rev-vdW-DF2": 0.16, "optB88-vdW": 0.02, "HSE06-D3(BJ)": 0.11, "ωB97M-V": 0.11}, "agreement": "The slab's 5 methods with dispersion agree on the sign, and span 0.19 eV, or 90% of r²SCAN+rVV10's value."}], "structure": {"about": "The full layer as r²SCAN+rVV10 relaxed it, in Å, without the hydrogens on carbon. The vacuum lies along +z.", "cell_in_the_plane": [[12.05, 0.0], [-0.18, 12.04]], "molecules": ["C 15.52 3.08 15.42; C 14.83 1.83 15.93; C 13.32 1.93 15.77; C 12.54 0.66 16.11; N 11.09 0.81 15.98; H 10.70 1.43 16.68", "C 10.67 9.34 18.55; C 9.41 10.11 18.18; C 8.88 9.73 16.80; C 7.62 10.49 16.44; N 7.24 10.30 15.02; H 8.06 10.22 14.42", "C 2.81 7.73 17.89; C 3.56 6.80 16.95; C 4.97 7.29 16.65; C 5.72 6.44 15.64; N 7.09 6.93 15.49; H 7.09 7.94 15.34", "C 10.26 3.03 20.27; C 10.54 4.34 19.53; C 10.76 4.12 18.04; C 11.11 5.40 17.31; N 11.30 5.20 15.86; H 12.04 4.53 15.66", "C 6.02 5.37 19.80; C 6.71 4.42 18.83; C 5.80 3.28 18.39; C 6.50 2.23 17.54; N 7.01 2.79 16.30; H 7.54 3.64 16.40"], "atoms_of_the_face_that_they_are_bonded_to": "Si 5.97 11.25 14.40; Si 10.24 0.72 14.52; Si 8.32 6.13 14.64; Si 7.28 1.91 14.88; Si 11.20 6.57 14.83"}, "notes_on_the_results": {"doubts": ["By r²SCAN+rVV10 this form wouldn't be taken up in 100 s at 100 Pa and then stay for a second, between 100 and 300 °C, so the layer may not form.", "At 200 °C, with the inhibitor at 100 Pa and what it gives off at 0.1 Pa, this layer's free energy is about 0.4 eV a cell above that of a layer of 1 molecule, by r²SCAN+rVV10 and a lone molecule's thermal terms. So it would fill only with more of the inhibitor, or less of that gas."]}, "run_times": ["search for a layer's packing with the learned potential PET-MAD and D3(BJ), 7 runs (116 to 206 atoms): 1 to 602 s each on 32 vCPUs (AMD EPYC).", "r²SCAN+rVV10 relaxation, with the learned potential PET-MAD choosing the steps, 3 runs (101 to 153 atoms): 21 to 68 s each on 16 vCPUs (AMD EPYC).", "r²SCAN+rVV10 single point, with a search for lower electronic states, 9 runs (101 to 179 atoms): 62 to 116 s each on 16 vCPUs (AMD EPYC, Intel Xeon).", "anneals by molecular dynamics, and relaxations with a learned potential, and not DFT, 6 runs (114 to 179 atoms): 103 to 159 s each on one shared H100.", "r²SCAN+rVV10 start of a relaxation, with the learned potential PET-MAD choosing the steps, 30 runs (114 to 179 atoms): 33 to 400 s each on 16 vCPUs (AMD EPYC, Intel Xeon).", "r²SCAN+rVV10 relaxation of a molecule in the DFT code, with the learned potential PET-MAD choosing the steps, 2 runs (3 to 16 atoms): 22 to 34 s each on 8 vCPUs (AMD EPYC, Intel Xeon).", "r²SCAN+rVV10 single point of a molecule in the DFT code, with a search for lower electronic states, 2 runs (3 to 16 atoms): 12 to 69 s each on 8 vCPUs (AMD EPYC, Intel Xeon).", "search for a layer's weakest molecule with the learned potential PET-MAD and D3(BJ) (176 atoms): 76 s on 16 vCPUs (AMD EPYC).", "rev-vdW-DF2 single point, with a search for lower electronic states, 8 runs (101 to 179 atoms): 34 to 356 s each on 16 vCPUs (AMD EPYC, Intel Xeon).", "optB88-vdW single point, with a search for lower electronic states, 8 runs (101 to 179 atoms): 48 to 182 s each on 16 vCPUs (AMD EPYC, Intel Xeon).", "HSE06-D3(BJ) single point, with a search for lower electronic states (101 atoms): 19 s on one H200.", "ωB97M-V single point, with a search for lower electronic states (101 atoms): 29 s on one H200.", "HSE06-D3(BJ) single point, with a search for lower electronic states, 7 runs (114 to 179 atoms): 15 to 24 s each on one H100.", "ωB97M-V single point, with a search for lower electronic states, 7 runs (114 to 179 atoms): 28 to 36 s each on one H100.", "rev-vdW-DF2 single point of a molecule in the DFT code, with a search for lower electronic states, 2 runs (3 to 16 atoms): 24 to 37 s each on 8 vCPUs (Intel Xeon).", "optB88-vdW single point of a molecule in the DFT code, with a search for lower electronic states, 2 runs (3 to 16 atoms): 25 to 35 s each on 8 vCPUs (Intel Xeon).", "HSE06-D3(BJ) single point of a molecule in the DFT code, with a search for lower electronic states, 2 runs (3 to 16 atoms): 27 to 39 s each on 8 vCPUs (Intel Xeon).", "ωB97M-V single point of a molecule in the DFT code, with a search for lower electronic states, 2 runs (3 to 16 atoms): 71 to 114 s each on 8 vCPUs (Intel Xeon)."]}